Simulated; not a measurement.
{"formula": "AcIO5", "space_group": "C2/c", "property": "band gap", "method": {"name": "HSE06, without phonons or spin–orbit coupling, but for the values that name the coupling", "program": "dft", "known_error": "In our tests on 150 semiconductors to which it gave 1 to 4 eV, HSE06 missed the measured gap by 0.3 eV on average, and was up to about 1 eV too narrow in ionic ones."}, "notes": ["The change that spin–orbit coupling makes to the gap is from HSE06 made self-consistent with it.", "Coordinates of k are in the reciprocal axes of the conventional cell."], "structure": {"cell": {"a": 9.34, "b": 6.847, "c": 7.834, "beta": 114.96}, "sites": [["Ac", "4e", 0, 0.4607, 0.25], ["I", "4a", 0, 0, 0], ["O", "4e", 0, 0.0704, 0.25], ["O", "8f", 0.0087, 0.2701, 0.9713], ["O", "8f", 0.214, 0.012, 0.6094]], "relaxed_in": "r²SCAN", "starting_structure": "a calculated one from the Alexandria database"}, "values": {"band_gap_eV": 3.15, "gap_type": "indirect", "valence_top_at": "Γ", "conduction_bottom_at": "zone-boundary point k = (1, 0, 0)", "least_direct_gap_eV": 3.26, "least_direct_gap_at": "Γ", "band_gap_with_spin_orbit_eV": 3.16, "least_direct_gap_with_spin_orbit_eV": 3.28}, "ground_state": {"method": "r²SCAN", "program": "dft", "energy_above_hull_meV_per_atom": 48, "band_gap_eV": 2.01, "band_gap_with_spin_orbit_eV": 2.03, "magnetic_order": "none"}, "run_times": {"this_property": ["HSE06 single point with band energies, 2 runs (14 atoms): 9 s (18 k-points, bands at 1 k-point) and 20 s (45 k-points, bands at 5 k-points) on 16 vCPUs (AMD EPYC).", "HSE06+SOC single point with band energies (14 atoms, 18 k-points, bands at 1 k-point): 4.2 min on 32 vCPUs (Intel Xeon).", "Together these used 2.4 vCPU-hours."]}}